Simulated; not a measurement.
{"formula": "Sr2Nb2O7", "space_group": "C2/m", "property": "infrared spectrum", "method": {"name": "r²SCAN, from the harmonic vibrations at Γ and the Born charges", "program": "dft", "known_error": "In our tests of r²SCAN on 200 measured infrared and Raman lines of 41 crystals, half of the frequencies were within 1.6% and nine in ten within 7%, soft ones worst, but no intensity was compared with a measurement."}, "notes": ["By symmetry, the optical modes are 8Ag + 7Bg, seen in Raman spectra alone; and 6Au + 9Bu, seen in infrared spectra alone.", "Only a few kinds of bond are examined in naming a mode's motion, so it may also stretch others.", "The lines are at their harmonic, transverse frequencies. Stability away from Γ wasn't calculated. Intensities are areas, averaged over directions and for a mole of the formula as it's written. A relative one has the largest as 100, and is null where symmetry forbids the line. Brackets give the direction of the field that is absorbed. Only the main shares of the kinetic energy are given.", "The remaining notes are on the crystal's structure and ground state.", "In a wide-gap oxide of Ti, V, Nb, Ta, Mo or W, the gap in r²SCAN is typically 0 to 15% below the measured edge of absorption, by our tests."], "caution": "Some of these results are doubtful; see the notes after them.", "values": {"infrared_active_lines": 15, "strongest_line_cm-1": 697, "its_intensity_km_per_mol": 2584, "total_intensity_km_per_mol": 10500, "highest_polar_longitudinal_frequency_cm-1": 898, "lines": [{"frequency_cm-1": 87, "symmetry": "Bg", "relative_intensity": null, "raman_active": true, "kinetic_energy": "O 60%, Nb 34%", "motion": "turns Nb₂O₇ groups"}, {"frequency_cm-1": 102, "symmetry": "Bu (⊥ b)", "relative_intensity": 22, "raman_active": false, "kinetic_energy": "O 46%, Nb 39%", "motion": "bends Nb₂O₇ groups"}, {"frequency_cm-1": 111, "symmetry": "Bg", "relative_intensity": null, "raman_active": true, "kinetic_energy": "Sr 89%"}, {"frequency_cm-1": 133, "symmetry": "Ag", "relative_intensity": null, "raman_active": true, "kinetic_energy": "Sr 67%, Nb 18%"}, {"frequency_cm-1": 135, "symmetry": "Au (∥ b)", "relative_intensity": 3, "raman_active": false, "kinetic_energy": "O 74%, Sr 22%", "motion": "bends Nb₂O₇ groups"}, {"frequency_cm-1": 140, "symmetry": "Bu (⊥ b)", "relative_intensity": 5, "raman_active": false, "kinetic_energy": "O 43%, Sr 40%, Nb 16%"}, {"frequency_cm-1": 158, "symmetry": "Au (∥ b)", "relative_intensity": 2, "raman_active": false, "kinetic_energy": "O 76%", "motion": "bends Nb₂O₇ groups"}, {"frequency_cm-1": 165, "symmetry": "Bg", "relative_intensity": null, "raman_active": true, "kinetic_energy": "Sr 71%, O 20%"}, {"frequency_cm-1": 191, "symmetry": "Bu (⊥ b)", "relative_intensity": 19, "raman_active": false, "kinetic_energy": "Sr 55%, O 31%"}, {"frequency_cm-1": 196, "symmetry": "Ag", "relative_intensity": null, "raman_active": true, "kinetic_energy": "Nb 41%, O 32%, Sr 27%"}, {"frequency_cm-1": 226, "symmetry": "Au (∥ b)", "relative_intensity": 6, "raman_active": false, "kinetic_energy": "O 61%, Sr 26%", "motion": "bends Nb₂O₇ groups"}, {"frequency_cm-1": 241, "symmetry": "Ag", "relative_intensity": null, "raman_active": true, "kinetic_energy": "Nb 63%, O 36%", "motion": "stretches Nb–O symmetrically"}, {"frequency_cm-1": 242, "symmetry": "Bg", "relative_intensity": null, "raman_active": true, "kinetic_energy": "O 37%, Nb 32%, Sr 30%"}, {"frequency_cm-1": 250, "symmetry": "Bu (⊥ b)", "relative_intensity": 16, "raman_active": false, "kinetic_energy": "O 92%", "motion": "bends Nb₂O₇ groups"}, {"frequency_cm-1": 274, "symmetry": "Bu (⊥ b)", "relative_intensity": 14, "raman_active": false, "kinetic_energy": "O 79%", "motion": "bends Nb₂O₇ groups"}, {"frequency_cm-1": 289, "symmetry": "Ag", "relative_intensity": null, "raman_active": true, "kinetic_energy": "O 74%, Nb 23%", "motion": "bends Nb₂O₇ groups"}, {"frequency_cm-1": 296, "symmetry": "Bg", "relative_intensity": null, "raman_active": true, "kinetic_energy": "O 96%", "motion": "bends Nb₂O₇ groups"}, {"frequency_cm-1": 339, "symmetry": "Ag", "relative_intensity": null, "raman_active": true, "kinetic_energy": "O 82%, Nb 16%", "motion": "bends Nb₂O₇ groups"}, {"frequency_cm-1": 340, "symmetry": "Au (∥ b)", "relative_intensity": 2, "raman_active": false, "kinetic_energy": "O 89%", "motion": "bends Nb₂O₇ groups"}, {"frequency_cm-1": 352, "symmetry": "Bg", "relative_intensity": null, "raman_active": true, "kinetic_energy": "O 97%", "motion": "bends Nb₂O₇ groups"}, {"frequency_cm-1": 373, "symmetry": "Bu (⊥ b)", "relative_intensity": 19, "raman_active": false, "kinetic_energy": "O 92%", "motion": "bends Nb₂O₇ groups"}, {"frequency_cm-1": 430, "symmetry": "Ag", "relative_intensity": null, "raman_active": true, "kinetic_energy": "O 83%, Nb 17%", "motion": "bends Nb₂O₇ groups"}, {"frequency_cm-1": 437, "symmetry": "Au (∥ b)", "relative_intensity": 0, "raman_active": false, "kinetic_energy": "O 97%", "motion": "bends Nb₂O₇ groups"}, {"frequency_cm-1": 617, "symmetry": "Bu (⊥ b)", "relative_intensity": 90, "raman_active": false, "kinetic_energy": "O 93%", "motion": "stretches Nb–O"}, {"frequency_cm-1": 690, "symmetry": "Ag", "relative_intensity": null, "raman_active": true, "kinetic_energy": "O 82%, Nb 18%", "motion": "stretches Nb–O antisymmetrically"}, {"frequency_cm-1": 697, "symmetry": "Bu (⊥ b)", "relative_intensity": 100, "raman_active": false, "kinetic_energy": "O 77%, Nb 23%", "motion": "stretches Nb–O antisymmetrically"}, {"frequency_cm-1": 726, "symmetry": "Au (∥ b)", "relative_intensity": 98, "raman_active": false, "kinetic_energy": "O 78%, Nb 22%", "motion": "stretches Nb–O antisymmetrically"}, {"frequency_cm-1": 749, "symmetry": "Bg", "relative_intensity": null, "raman_active": true, "kinetic_energy": "O 78%, Nb 22%", "motion": "stretches Nb–O antisymmetrically"}, {"frequency_cm-1": 840, "symmetry": "Ag", "relative_intensity": null, "raman_active": true, "kinetic_energy": "O 96%", "motion": "stretches Nb–O symmetrically"}, {"frequency_cm-1": 868, "symmetry": "Bu (⊥ b)", "relative_intensity": 10, "raman_active": false, "kinetic_energy": "O 100%", "motion": "stretches Nb–O"}]}, "structure": {"cell": {"a": 6.992, "b": 10.256, "c": 5.599, "beta": 102.14}, "sites": [["Sr", "4g", 0, 0.3119, 0], ["Nb", "4i", 0.2475, 0, 0.3981], ["O", "2c", 0, 0, 0.5], ["O", "4i", 0.4282, 0, 0.7006], ["O", "8j", 0.2292, 0.1498, 0.2164]], "relaxed_in": "r²SCAN", "starting_structure": "a calculated one from the Alexandria database"}, "ground_state": {"method": "r²SCAN", "program": "dft", "energy_above_hull_meV_per_atom": 75, "magnetic_order": "none"}, "notes_on_the_results": {"notes": ["The second strongest line, at 726 cm⁻¹, is 98% as strong as the strongest, so a small error could make them change places.", "The Born charges, as means over directions and each element's atoms, are 2.66 for Sr, 4.77 for Nb and −2.12 for O. A line's dipole needn't follow from the mean Born charges, since their principal values run from 4.05 to 6.15 for Nb and from −6.32 to −0.70 for O.", "The remaining notes are on the crystal's structure and ground state.", "The crystal lies 75 meV per atom above another structure of this formula, a measured one (COD 2106522) in space group Cmc2_1."]}, "run_times": {"this_property": ["r²SCAN DFPT Γ-point phonons, permittivity and Born charges with their ground state (11 atoms, 48 k-points, further k-points of its own for the field's response): 19 s on 16 vCPUs (AMD EPYC)."]}}